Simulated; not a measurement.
{"formula": "Fe(SeO4)Cl", "space_group": "P4/nmm", "property": "refractive index and optical absorption", "method": {"name": "r²SCAN+U by independent particles, moved to HSE06's gap, without excitons, local fields, phonons or spin–orbit coupling", "program": "dft", "known_error": "We have no test on magnets, and in our tests on 54 other crystals with direct gaps over 1.2 eV, it missed the refractive index measured below the gap by 3% on average."}, "notes": ["In a magnet one shift for all transitions is crude, and those within an ion's own shell, which colour many such crystals, are missing.", "The onsets share the error of HSE06's gap. In our tests on 44 magnetic insulators of 3d metals, HSE06 missed the measured gap, mostly an edge of absorption, by 0.7 eV on average, and was usually too wide.", "The remaining notes are on the crystal's structure and ground state.", "In our tests on oxides, the gap in r²SCAN with a U missed measured ones by 0.5 eV on average, and was about as often too wide as too narrow.", "r²SCAN+U can choose the wrong magnetic order, or give one to a crystal that really has none."], "caution": "Some of these results are doubtful; see the notes after them.", "structure": {"origin_choice": 2, "cell": {"a": 6.566, "c": 4.826}, "sites": [["Fe", "2c", 0.25, 0.25, 0.1727], ["Se", "2a", 0.75, 0.25, 0], ["Cl", "2c", 0.25, 0.25, 0.6893], ["O", "8i", 0.25, 0.5518, 0.2076]], "relaxed_in": "r²SCAN+U (U = 2.5 eV on Fe)", "starting_structure": "a calculated one from the Open Quantum Materials Database"}, "values": {"refractive_index_at_long_wavelengths": 1.99, "electronic_permittivity": 3.95, "refractive_index_at_589_nm": 2.08, "refractive_index_at_589_nm_by_polarisation": {"across c": 1.99, "along c": 2.24}, "birefringence_at_long_wavelengths": 0.2, "birefringence_at_589_nm": 0.252, "abbe_number": 13, "onset_of_direct_absorption_at_1_per_μm_eV": 3.55, "onset_above_band_gap_eV": 0.14, "onset_of_direct_absorption_at_10_per_μm_eV": 3.73, "direct_absorption_at_589_nm_per_μm": 0, "efficiency_of_an_ideal_solar_cell_0.5_μm_thick_by_direct_absorption_percent": 1.1}, "ground_state": {"method": "r²SCAN+U", "program": "dft", "energy_above_hull_meV_per_atom": 20, "magnetic_order": "antiferromagnetic"}, "notes_on_the_results": {"notes": ["Every transition is moved up by 0.96 eV, which makes the least direct gap 3.43 eV, as in HSE06. That is also its band gap, to within 0.02 eV.", "The transition across r²SCAN+U's least direct gap is forbidden or nearly so: its Kane energy 2|p|²/m is under 0.01 eV. The first transition at that point whose mean Kane energy is 1 eV or more lies 1.17 eV higher.", "The polarisations' onsets lie close together: their spread, from where one reaches 1 per μm to where all do, is 0.07 eV.", "Up to 10 eV, the mean ε₂, smoothed by 0.1 eV, has peaks of 4.6 at 4.0 eV, 4.7 at 4.4 eV, 2.2 at 7.2 eV and 3.6 at 9.7 eV.", "The order of its spins splits polarisations that the given structure makes alike, so the spread of the onsets is unsure, and the birefringence may owe something to that order."]}, "run_times": {"this_property": ["HSE06 single point with band energies (28 atoms, 3×3×3 k-mesh, bands at 10 k-points, spin-polarised): 2.5 min on 16 vCPUs (Intel Xeon).", "r²SCAN+U single point with independent-particle optics (28 atoms, 96 k-points, 48-point k-mesh for the optics, 234 bands, k·p interpolation between the k-points, spin-polarised): 2.3 min on 16 vCPUs (Intel Xeon).", "r²SCAN+U single point with independent-particle optics (28 atoms, 96 k-points, 1 k-point for the optics, 61 empty bands, spin-polarised): 34 s on 16 vCPUs (Intel Xeon).", "Together these used 86 vCPU-minutes."]}}